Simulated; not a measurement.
{"formula": "(Cl3)(AsF6)", "space_group": "P2_1/c", "property": "refractive index and optical absorption", "method": {"name": "r²SCAN+rVV10 by independent particles, moved to HSE06's gap, without excitons, local fields, phonons or spin–orbit coupling", "program": "dft", "known_error": "In our tests on three crystals of molecules or rare-gas atoms the refractive index was 6 to 9% too high, partly because their relaxed cells are denser than the measured ones."}, "notes": ["The onsets rest on HSE06's gap, which is too narrow in such crystals, and leave out excitons, which lower a real edge and so take back much of that error, or reverse it. In our two tests, that gap lay 0.3 and 0.4 eV above the measured edge of absorption.", "Coordinates of k are in the reciprocal axes of the conventional cell.", "The remaining notes are on the crystal's structure and ground state.", "In a crystal of molecules, the gap in r²SCAN+rVV10 was typically 35 to 45% narrower than by G₀W₀ in our tests."], "caution": "Some of these results are doubtful; see the notes after them.", "structure": {"cell": {"a": 7.02, "b": 10.661, "c": 11.118, "beta": 125.1}, "sites": [["As", "4e", 0.1383, 0.213, 0.3217], ["Cl", "4e", 0.2469, 0.5921, 0.5576], ["Cl", "4e", 0.301, 0.535, 0.1646], ["Cl", "4e", 0.4317, 0.5792, 0.7762], ["F", "4e", 0.0089, 0.5813, 0.2896], ["F", "4e", -0.0166, 0.6789, 0.0808], ["F", "4e", 0.103, 0.6953, 0.7992], ["F", "4e", 0.2821, 0.1607, 0.9348], ["F", "4e", 0.2562, 0.2608, 0.7241], ["F", "4e", 0.3718, 0.1149, 0.4425]], "relaxed_in": "r²SCAN+rVV10", "starting_structure": "a calculated one from the Materials Cloud three-dimensional crystals database, as copied in the data set Massive Atomic Diversity"}, "values": {"refractive_index_at_long_wavelengths": 1.64, "electronic_permittivity": 2.7, "refractive_index_at_589_nm": 1.68, "refractive_index_at_589_nm_by_polarisation": {"along b": 1.58, "at 22° from a": 1.59, "at 57° from c": 1.84}, "birefringence_at_long_wavelengths": 0.233, "birefringence_at_589_nm": 0.261, "abbe_number": 28, "onset_of_direct_absorption_at_1_per_μm_eV": 3.98, "onset_above_band_gap_eV": 0.06, "onset_of_direct_absorption_at_10_per_μm_eV": 4.97, "direct_absorption_at_589_nm_per_μm": 0, "efficiency_of_an_ideal_solar_cell_0.5_μm_thick_by_direct_absorption_percent": 0.0}, "ground_state": {"method": "r²SCAN+rVV10", "program": "dft", "energy_above_hull_meV_per_atom": 0, "magnetic_order": "none"}, "notes_on_the_results": {"notes": ["Every transition is moved up by 1.28 eV, which makes the least direct gap 3.91 eV, as in HSE06. That is also its band gap.", "The transition across r²SCAN+rVV10's least direct gap, at the zone-boundary point k = (0.5, 0, 0), is forbidden or nearly so: its Kane energy 2|p|²/m is under 0.01 eV. The first transition at that point whose mean Kane energy is 1 eV or more lies 1.24 eV higher.", "Some polarisation reaches 1 per μm at 3.96 eV, but from 4.34 to 4.90 eV none does, and only at 5.05 eV do they all. The first polarisation lies at 59° from a and the last at 26° from c, 88° apart. In between, the strongest absorption falls back to 0.00 per μm, at 4.40 eV.", "Up to 11 eV, the mean ε₂, smoothed by 0.1 eV, has 6 peaks, of which the lowest in energy and the most prominent are 2.4 at 5.1 eV, 4.3 at 6.2 eV, 2.0 at 9.7 eV and 2.4 at 10.7 eV.", "A weaker band lies below the main absorption, and the onset at 1 per μm may be either's.", "The remaining notes are on the crystal's structure and ground state.", "The crystal's relaxation moved far from the starting structure."]}, "run_times": {"this_property": ["HSE06 single point with band energies (40 atoms, 16 k-points, bands at 5 k-points): 81 s on 32 vCPUs (Intel Xeon).", "r²SCAN+rVV10 single point with independent-particle optics (40 atoms, 24 k-points, 293 bands, k·p interpolation between the k-points): 86 s on 16 vCPUs (Intel Xeon).", "r²SCAN+rVV10 single point with independent-particle optics (40 atoms, 24 k-points, 1 k-point for the optics, 67 empty bands): 55 s on 16 vCPUs (Intel Xeon).", "Together these used 81 vCPU-minutes."]}}